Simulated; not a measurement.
{"formula": "NH4AgBr3", "space_group": "P-4m2", "property": "relaxed structure and formation energy", "method": {"name": "r²SCAN", "program": "dft", "known_error": "On oxides and halides in our tests, it missed measured formation enthalpies by 0.07 eV per atom and volumes by 1% on average. Its competing phases and elements may have used any of our builds. Put on one zero, their energies agreed within 0.13 meV per atom in nine of ten, but about one magnetic run in fifty ended in another state."}, "notes": ["A learned potential took the relaxation's first steps, and DFT finished it. No distortion of lower symmetry was looked for, except any that an order of spins or orbitals brings, so the crystal may be unstable against one.", "The hull is built from a list of measured and predicted phases of these elements, in the same method. Most of those were relaxed by a learned potential and then loosely by DFT, which in a few left the potential's cell as it was.", "In our tests the cohesive energies of 22 transition metals missed by 0.4 eV per atom on average, and a compound carries its elements' errors in proportion.", "The states at the Fermi level are averaged over about 0.1 eV.", "The formation energy leaves out zero-point energy, which matters with so much hydrogen, and in our tests those of compounds rich in N–H bonds lay 0.06 to 0.19 eV per atom below their measured enthalpies.", "A label such as Br1 counts that element's sites, in the structure's order.", "The formation energy is relative to fcc Ag, N₂ molecules, H₂ molecules and solid Br₂.", "Our list of phases has no other structure of this formula, so none was compared."], "caution": "Some of these results are doubtful; see the notes after them.", "structure": {"cell": {"a": 5.377, "c": 5.312}, "sites": [["Ag", "1a", 0, 0, 0], ["N", "1c", 0.5, 0.5, 0.5], ["H", "4k", 0.3444, 0.5, 0.3878], ["Br", "1d", 0, 0, 0.5], ["Br", "2g", 0, 0.5, 0.0227]], "relaxed_in": "r²SCAN", "before_relaxation": {"source": "a calculated one from the Alexandria database", "space_group": "P-4m2", "cell": {"a": 5.44, "c": 5.382}, "sites": [["Ag", "1a", 0, 0, 0], ["N", "1c", 0.5, 0.5, 0.5], ["H", "4k", 0.3447, 0.5, 0.3883], ["Br", "1d", 0, 0, 0.5], ["Br", "2g", 0, 0.5, 0.0427]]}}, "values": {"formation_energy_eV_per_atom": -0.505, "energy_above_hull_meV_per_atom": 0, "cohesive_energy_eV_per_atom": 2.84, "band_gap_eV": 0.0, "states_at_fermi_level_per_eV_per_atom": 0.15, "unenhanced_sommerfeld_coefficient_mJ_per_K2_per_mol_of_atoms": 0.35, "density_g_per_cm3": 3.95, "volume_Å3_per_atom": 17.06, "magnetic_order": "none", "dimensions_of_bonding": 3, "is_polar": false, "nearest_neighbours_Å": {"N–H": 1.03, "Ag–Br": 2.66, "H–Br": 2.68}, "neighbours": {"Ag": "6 Br (2 at 2.66 and 4 at 2.69 Å) [AgBr₆ octahedron]", "N": "4 H at 1.03 Å", "H": "1 N at 1.03 Å, facing 1 Br at 2.68 Å (N–H···Br 169°)", "Br1": "2 Ag at 2.66 Å (180° apart)", "Br2": "2 H at 2.68 Å (bonded to other atoms) and 2 Ag at 2.69 Å (Ag–Br–Ag 175°)"}, "lowest_mixture_of_other_formulas": [{"formula": "NH4Br", "space_group": "P4/nmm", "share_of_atoms": 0.4, "formation_energy_eV_per_atom": -0.578, "structure_is_from": "the Materials Project"}, {"formula": "NH4Br3", "space_group": "Pnma", "share_of_atoms": 0.356, "formation_energy_eV_per_atom": -0.456, "structure_is_by_analogy": true}, {"formula": "Ag5Br6", "space_group": "C2/m", "share_of_atoms": 0.244, "formation_energy_eV_per_atom": -0.438, "structure_is_from": "Alexandria"}], "energy_above_that_mixture_meV_per_atom": -5}, "notes_on_the_results": {"notes": ["Through its 6 Br, Ag shares corners with 6 Ag (Ag–Br–Ag 175 to 180°). That count leaves out N.", "No lower state came from starting with parallel or opposed spins. The first, coarse run had moments, which died in the relaxation.", "In our runs, under 1% of the halogen-rich crystals that began from a measured structure were metals without moments. So the real crystal may distort, split its valences or take moments, and have a gap, though HSE06 seldom opened one in such a metal's own structure."]}, "run_times": {"relaxation_and_ground_state": ["The learned potential PET-MAD, first guess at the structure, which DFT may not use (9 atoms): 13 s on 4 vCPUs (AMD EPYC).", "r²SCAN single point, 13 runs: from 9 s (9 atoms, 128 k-points, light settings) to 22 s (18 atoms, 64 k-points, spin-polarised, light settings) on 4 vCPUs (Intel Xeon), summing to 3.5 min.", "r²SCAN relaxation, 3 runs (9 atoms): from 8 s (250 k-points, spin-polarised, 5 steps) to 14 s (250 k-points, spin-polarised, 6 steps) on 16 vCPUs, summing to 30 s.", "r²SCAN single point with band energies (9 atoms, 288 k-points, bands at 153 k-points): 13 s on 16 vCPUs (Intel Xeon).", "Together these used 26 vCPU-minutes."]}}